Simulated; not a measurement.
{"material": "amorphous Si₀.₇Sc₀.₃O₁.₈₅ on GaN", "family": "amorphous insulators on GaN and silicon carbide", "design": {"channel": "GaN", "host": "Si", "guest": "Sc", "share": 0.3, "nitrogen": 0}, "what": "one cell of amorphous Si₀.₇Sc₀.₃O₁.₈₅", "formula": "Sc12O74Si28", "method": "Quenched from the melt with the learned potential PET-MAD, which also gave the vibrations, and relaxed with its cell in r²SCAN (our DFT code). The gap with vibrations is from one snapshot, so its difference from the gap at rest is noisy. A gap is at Γ. It passes over one filled level for every 20 anions, and up to as many empty ones that are spread over fewer than ten atoms. The optical permittivity is from r²SCAN in VASP.", "check_against_measurements": {"summary": "Barriers for holes were compared with 18 photoemission values from three groups, mostly of simple oxides on GaN. A change of insulator within one group's values was 0.63 eV off, against 1.03 eV for predicting no change, but among the metal oxides alone it was hardly better than predicting no change. Barriers for electrons failed the same check (1.6 eV off, no better than no change), and oxynitrides, the interface's own dipole and the other properties are unchecked.", "properties": {"barrier for holes": {"bar": "missed, with an error in a change of 0.63 eV, where 0.5 was allowed and predicting no change gives 1.03", "least_change_taken_as_resolved": "0.65 eV"}}, "failed": {"barrier for electrons": "an error in a change of 1.63 eV, against a bar of 0.50 and 1.60 for predicting no change"}}, "known_limit": "Against 12 measured cases on GaN and SiC, ten of this method's conduction edges were within about 0.8 eV, as often high as low. MgO's was about 3 eV too low, and that of an oxide of Al and Ti 1.5 eV too high. So a change in the barrier for electrons between insulators was no better than predicting none.", "caveats": ["By our own rule, a cell is partly crystallised if its cations' strongest Bragg peak is over half a perfect crystal's. Glassy ones have 0.15 to 0.4 of it, and some lie between.", "The hybrid's gaps of these glasses can miss those of real films by about 2 eV either way. Silica's is 9.9 eV against a measured 8.9 (Afanas'ev and Stesmans, 2000), and MgO's barriers on GaN are 2.3 eV for holes and 0.1 for electrons, against a measured 1.2 and 2.8 (Supardan and colleagues, 2019)."], "quench_ps": 13.8, "partly_crystallised": false, "density_g_cm3": 2.664, "optical_permittivity_zz": 2.67, "gap_ev": {"r2scan": 4.829, "hse06": 5.962, "dielectric_dependent_pbe0": 7.956, "dielectric_dependent_pbe0_with_vibrations": 7.29}, "cations": {"Sc": {"anions_around": 5.667, "median_bond_angstrom": 2.082}, "Si": {"anions_around": 4.0, "median_bond_angstrom": 1.623}}, "largest_force_left_ev_angstrom": 0.036, "structure_from_learned_potential": {"lattice_angstrom": [[11.621, 0.0, 0.0], [0.0, 11.621, 0.0], [0.0, 0.0, 11.621]], "sites_fractional": [["O", 0.5532, 0.8393, 0.6417], ["O", 0.6453, 0.0525, 0.3866], ["O", 0.7559, 0.9336, 0.9999], ["Si", 0.2263, 0.3996, 0.647], ["O", 0.4809, 0.3178, 0.0883], ["Si", 0.0615, 0.0587, 0.8559], ["Si", 0.9762, 0.9065, 0.4145], ["O", 0.8145, 0.6152, 0.3416], ["Si", 0.7232, 0.9446, 0.3586], ["O", 0.6157, 0.4341, 0.7958], ["O", 0.5392, 0.4141, 0.5767], ["O", 0.9885, 0.8042, 0.324], ["O", 0.7127, 0.1248, 0.8826], ["O", 0.4471, 0.1608, 0.5656], ["O", 0.6418, 0.0426, 0.6448], ["Si", 0.9518, 0.6557, 0.0446], ["Sc", 0.7891, 0.1243, 0.731], ["Si", 0.2669, 0.9768, 0.6897], ["O", 0.9994, 0.8431, 0.5424], ["Si", 0.3944, 0.205, 0.3024], ["O", 0.6216, 0.6684, 0.1765], ["Sc", 0.4812, 0.5597, 0.5214], ["Sc", 0.5252, 0.3959, 0.2388], ["Si", 0.8431, 0.5493, 0.6915], ["O", 0.2731, 0.5326, 0.935], ["O", 0.1722, 0.3966, 0.7828], ["O", 0.2996, 0.159, 0.3941], ["O", 0.9512, 0.4069, 0.5165], ["Si", 0.3859, 0.271, 0.0049], ["O", 0.5728, 0.0379, 0.056], ["O", 0.937, 0.9714, 0.1336], ["O", 0.0662, 0.694, 0.969], ["Sc", 0.4047, 0.7553, 0.7281], ["O", 0.1324, 0.0792, 0.1303], ["O", 0.1623, 0.4786, 0.5491], ["O", 0.2214, 0.5307, 0.1602], ["Si", 0.3023, 0.4396, 0.8344], ["O", 0.8656, 0.7615, 0.0744], ["Sc", 0.1206, 0.7901, 0.8322], ["O", 0.2497, 0.282, 0.0573], ["O", 0.9879, 0.6134, 0.1783], ["Sc", 0.6534, 0.6548, 0.3387], ["O", 0.5848, 0.945, 0.8458], ["O", 0.9397, 0.4769, 0.7524], ["O", 0.1371, 0.8527, 0.1511], ["Si", 0.3097, 0.5796, 0.0674], ["Si", 0.369, 0.8088, 0.0043], ["Sc", 0.026, 0.1624, 0.2971], ["Sc", 0.1897, 0.3774, 0.2188], ["O", 0.6563, 0.8298, 0.4211], ["O", 0.4069, 0.9709, 0.7191], ["O", 0.9457, 0.0674, 0.7874], ["Si", 0.658, 0.7886, 0.5589], ["O", 0.3607, 0.6678, 0.589], ["Si", 0.0708, 0.9542, 0.0943], ["Si", 0.9234, 0.553, 0.2897], ["O", 0.7769, 0.8264, 0.6192], ["O", 0.6673, 0.2516, 0.6561], ["O", 0.2084, 0.7259, 0.4078], ["O", 0.1369, 0.6442, 0.7459], ["O", 0.7667, 0.441, 0.6225], ["O", 0.6261, 0.6559, 0.5328], ["O", 0.39, 0.1353, 0.9765], ["O", 0.313, 0.8025, 0.8772], ["Si", 0.0669, 0.4354, 0.4503], ["Sc", 0.1245, 0.7267, 0.2653], ["O", 0.1812, 0.0264, 0.7873], ["O", 0.7594, 0.3112, 0.4381], ["O", 0.0627, 0.2772, 0.1507], ["O", 0.2967, 0.7164, 0.0812], ["O", 0.4462, 0.5519, 0.0898], ["Si", 0.6331, 0.3824, 0.6694], ["O", 0.5136, 0.6373, 0.7801], ["Sc", 0.6009, 0.1739, 0.4983], ["O", 0.0434, 0.5495, 0.3712], ["Si", 0.5548, 0.644, 0.0613], ["O", 0.6352, 0.5833, 0.966], ["O", 0.2331, 0.8427, 0.672], ["Si", 0.7983, 0.3188, 0.2967], ["O", 0.3437, 0.3315, 0.2648], ["O", 0.8441, 0.9529, 0.4243], ["O", 0.3416, 0.4648, 0.7], ["O", 0.7437, 0.6122, 0.7662], ["O", 0.1093, 0.3289, 0.3719], ["Si", 0.1319, 0.2012, 0.0577], ["O", 0.0879, 0.177, 0.9299], ["O", 0.07, 0.9505, 0.9516], ["Si", 0.9114, 0.7851, 0.6368], ["O", 0.8801, 0.2208, 0.6182], ["Si", 0.8412, 0.331, 0.5516], ["O", 0.2466, 0.0532, 0.5778], ["O", 0.7433, 0.9, 0.2266], ["O", 0.9656, 0.8097, 0.7598], ["O", 0.4996, 0.7589, 0.0041], ["O", 0.0487, 0.0217, 0.3842], ["Si", 0.8238, 0.8896, 0.1118], ["Si", 0.6582, 0.0164, 0.9463], ["Si", 0.3151, 0.1647, 0.5328], ["Sc", 0.052, 0.538, 0.8577], ["O", 0.5161, 0.2485, 0.3531], ["Sc", 0.1924, 0.7014, 0.5674], ["O", 0.6866, 0.357, 0.2286], ["O", 0.8663, 0.1989, 0.2805], ["O", 0.3811, 0.3396, 0.8831], ["O", 0.2494, 0.2771, 0.5905], ["O", 0.9003, 0.6456, 0.6082], ["O", 0.9181, 0.5446, 0.9728], ["Si", 0.4376, 0.0516, 0.0789], ["Si", 0.5503, 0.9664, 0.7125], ["O", 0.5223, 0.5369, 0.3562], ["O", 0.4049, 0.1076, 0.2026], ["Si", 0.6247, 0.5711, 0.8289], ["O", 0.3679, 0.9324, 0.0654], ["O", 0.8965, 0.418, 0.2731]]}, "structure_after_r2scan": {"lattice_angstrom": [[11.55, -0.151, 0.1], [-0.151, 11.891, -0.284], [0.1, -0.284, 11.4]], "sites_fractional": [["O", 0.5452, 0.8393, 0.6483], ["O", 0.6338, 0.0483, 0.3935], ["O", 0.7528, 0.9252, 0.0028], ["Si", 0.2217, 0.3956, 0.6447], ["O", 0.4795, 0.3271, 0.079], ["Si", 0.0526, 0.0438, 0.8487], ["Si", 0.9705, 0.9205, 0.42], ["O", 0.819, 0.6123, 0.3447], ["Si", 0.7155, 0.9452, 0.367], ["O", 0.6152, 0.4397, 0.8001], ["O", 0.548, 0.4065, 0.5736], ["O", 0.9876, 0.8176, 0.326], ["O", 0.7226, 0.1155, 0.89], ["O", 0.4369, 0.1691, 0.5705], ["O", 0.6365, 0.0427, 0.6511], ["Si", 0.952, 0.6577, 0.0475], ["Sc", 0.7872, 0.1227, 0.7294], ["Si", 0.2692, 0.968, 0.6831], ["O", 0.9897, 0.8614, 0.5475], ["Si", 0.3875, 0.2082, 0.3053], ["O", 0.6256, 0.6849, 0.1836], ["Sc", 0.4898, 0.5482, 0.5244], ["Sc", 0.5308, 0.3868, 0.2394], ["Si", 0.8465, 0.5576, 0.6825], ["O", 0.2891, 0.5354, 0.9312], ["O", 0.17, 0.4026, 0.7849], ["O", 0.2908, 0.1595, 0.3952], ["O", 0.9535, 0.4009, 0.5151], ["Si", 0.3883, 0.2673, 0.9958], ["O", 0.5765, 0.0427, 0.0652], ["O", 0.9317, 0.9699, 0.1434], ["O", 0.0674, 0.6984, 0.9709], ["Sc", 0.4027, 0.7414, 0.7268], ["O", 0.1238, 0.0853, 0.1283], ["O", 0.1666, 0.4726, 0.5458], ["O", 0.2254, 0.5259, 0.155], ["Si", 0.3068, 0.4357, 0.8317], ["O", 0.8651, 0.7603, 0.0796], ["Sc", 0.1253, 0.7931, 0.8333], ["O", 0.252, 0.272, 0.0523], ["O", 0.9912, 0.6176, 0.1816], ["Sc", 0.6587, 0.6542, 0.3432], ["O", 0.5795, 0.9451, 0.8531], ["O", 0.9488, 0.4959, 0.7385], ["O", 0.1394, 0.8658, 0.1467], ["Si", 0.3157, 0.5837, 0.0691], ["Si", 0.369, 0.8098, 0.009], ["Sc", 0.0293, 0.1639, 0.2941], ["Sc", 0.1936, 0.3765, 0.2096], ["O", 0.6556, 0.8303, 0.4302], ["O", 0.4039, 0.9849, 0.7241], ["O", 0.9402, 0.0541, 0.7757], ["Si", 0.6551, 0.79, 0.5674], ["O", 0.3642, 0.6519, 0.5812], ["Si", 0.0642, 0.9579, 0.0954], ["Si", 0.9281, 0.55, 0.2909], ["O", 0.7727, 0.828, 0.6331], ["O", 0.6668, 0.2523, 0.6614], ["O", 0.2083, 0.7284, 0.4011], ["O", 0.1504, 0.6482, 0.7448], ["O", 0.7702, 0.4393, 0.6246], ["O", 0.6268, 0.6582, 0.5367], ["O", 0.4017, 0.1336, 0.9683], ["O", 0.3158, 0.7986, 0.8787], ["Si", 0.0681, 0.4315, 0.4459], ["Sc", 0.1232, 0.7436, 0.2604], ["O", 0.1714, 0.9949, 0.7842], ["O", 0.7613, 0.305, 0.4383], ["O", 0.0598, 0.2812, 0.1391], ["O", 0.2953, 0.718, 0.0865], ["O", 0.4511, 0.5642, 0.0944], ["Si", 0.6362, 0.3813, 0.6724], ["O", 0.5154, 0.6331, 0.7761], ["Sc", 0.5923, 0.1776, 0.5005], ["O", 0.0466, 0.5439, 0.3737], ["Si", 0.558, 0.6564, 0.0672], ["O", 0.6398, 0.5986, 0.9671], ["O", 0.2506, 0.8339, 0.6577], ["Si", 0.8021, 0.3145, 0.2942], ["O", 0.3431, 0.3313, 0.2692], ["O", 0.8373, 0.9636, 0.4313], ["O", 0.3444, 0.4547, 0.6934], ["O", 0.7465, 0.6158, 0.7634], ["O", 0.1105, 0.3269, 0.363], ["Si", 0.1281, 0.1985, 0.0491], ["O", 0.0895, 0.1643, 0.9184], ["O", 0.0538, 0.9484, 0.9516], ["Si", 0.9093, 0.7903, 0.638], ["O", 0.8817, 0.2254, 0.6245], ["Si", 0.8425, 0.3273, 0.5541], ["O", 0.2427, 0.0474, 0.5785], ["O", 0.7362, 0.8983, 0.2321], ["O", 0.9702, 0.8033, 0.7618], ["O", 0.5003, 0.765, 0.0117], ["O", 0.0444, 0.0335, 0.3894], ["Si", 0.8193, 0.8859, 0.1163], ["Si", 0.6622, 0.0122, 0.953], ["Si", 0.3048, 0.162, 0.5368], ["Sc", 0.0572, 0.5455, 0.8551], ["O", 0.5127, 0.2471, 0.355], ["Sc", 0.1997, 0.6899, 0.559], ["O", 0.6903, 0.3444, 0.2251], ["O", 0.8713, 0.1993, 0.2748], ["O", 0.3748, 0.3308, 0.8734], ["O", 0.2313, 0.2692, 0.5945], ["O", 0.8973, 0.6534, 0.5967], ["O", 0.92, 0.5457, 0.9728], ["Si", 0.4388, 0.0552, 0.0752], ["Si", 0.5443, 0.9681, 0.72], ["O", 0.5342, 0.529, 0.3552], ["O", 0.396, 0.1156, 0.1974], ["Si", 0.627, 0.576, 0.8285], ["O", 0.3678, 0.9368, 0.0625], ["O", 0.8972, 0.4174, 0.2709]]}, "run_times": ["r²SCAN and HSE06 on the channel's crystal in our DFT code (4 atoms): 11 s on 16 vCPUs (Intel Xeon).", "melt, quench and vibrations of the glass with PET-MAD, 6 runs (114 atoms): 978 to 2,525 s each on 4 vCPUs (AMD EPYC, Intel Xeon).", "r²SCAN relaxation of the glass in our DFT code, 6 runs (114 atoms): 125 to 663 s each on 16 vCPUs (AMD EPYC, Intel Xeon).", "levels of the glass in our DFT code, once with HSE06 and twice with dielectric-dependent PBE0, 6 runs (114 atoms): 268 to 544 s each on 16 vCPUs (AMD EPYC, Intel Xeon).", "melt and quench of the insulator on the channel with PET-MAD, 10 runs (291 atoms): 796 to 1,895 s each on 16 vCPUs (AMD EPYC, Intel Xeon).", "r²SCAN relaxation of the stack in our DFT code, 10 runs (381 atoms): 300 to 758 s each on 16 vCPUs (AMD EPYC)."]}